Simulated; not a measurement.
{"formula": "In", "space_group": "I4/mmm", "property": "surface energy and work function", "of": {"face": "(1 1 0)", "termination": "half a plane of In, with In at 2.32 Å beneath it as cut"}, "method": {"name": "r²SCAN on a slab", "program": "dft", "known_error": "In our r²SCAN tests, work functions were 0.2 eV too low on average and up to 0.7 (37 faces of 16 crystals), and five elements' mean surface energies within 21% of measurement; compounds' are untested."}, "notes": ["The surface stress is rough: in our test on one face of a metal, it went from 0.8 to 1.9 N/m with the mesh and the thickness.", "The cut leaves half of one plane on each side, and a face that ends in a whole plane can have very different values. The measurements needn't be of this ending.", "The cut breaks 44.2 In–In (3.29 to 3.37 Å) bonds per nm², for the two new faces together.", "The slab is bare and stoichiometric. A learned potential (PET-OMat) chose its cut and starting positions, from which r²SCAN relaxed it. A reconstruction may have been missed, and no other thickness was tried."], "values": {"surface_energy_J_per_m2": 0.45, "work_function_eV": 4.05, "tensile_surface_stress_averaged_over_directions_N_per_m": 0.7, "outer_atoms_move_out_from_slab_middle_A": {"In": -0.36}}, "measured": ["The measured work function is 4.12 eV, on a polycrystal (quoted by Tran et al., arXiv:1902.07811, 2019).", "A measured value depends on the face, and on how clean and flat the surface was.", "Measured on In (I4/mmm): mean surface energy 0.63 J/m² (generally measured just below melting point).", "Measured on In (I4/mmm): mean surface energy 0.674 J/m² (high temperature, near melting point).", "Measured on In (I4/mmm): work function 4.12 eV.", "Measured on In (tetragonal, I4/mmm): work function 4.12 eV."], "structure": {"cell": {"a": 3.286, "c": 4.871}, "sites": [["In", "2a", 0, 0, 0]], "relaxed_in": "r²SCAN", "starting_structure": "a measured one from the Crystallography Open Database", "slab": {"atoms": 14, "thickness_A": 16.3, "surface_cell": {"a": 3.37, "b": 6.73, "gamma": 87.3}}}, "ground_state": {"method": "r²SCAN", "program": "dft", "energy_above_hull_meV_per_atom": 0, "magnetic_order": "none"}, "notes_on_the_results": {"notes": ["Another cut of this face gives 0.39 J/m²."]}, "run_times": {"this_property": ["The learned potential PET-OMat, screening and relaxations of candidate slabs, 3 runs (at most 112 atoms): from 18 s (1 face) to 51 s (12 faces) on 16 vCPUs, summing to 88 s.", "r²SCAN relaxation in a fixed cell, 3 runs (cell with vacuum): from 21 s (7 atoms, 121 k-points, 3 steps) to 3.0 min (14 atoms, 66 k-points, 7 steps) on 16 vCPUs, summing to 3.8 min.", "r²SCAN relaxation in a fixed cell (6 atoms, 121 k-points, cell with vacuum, 3 steps): 13 s on 4 vCPUs (AMD EPYC).", "r²SCAN single point, 7 runs: from 11 s (1 atom, 6,936 k-points) to 47 s (2 atoms, 4,284 k-points) on 4 vCPUs (AMD EPYC), summing to 2.2 min.", "r²SCAN single point (14 atoms, 153 k-points, cell with vacuum): 53 s on 16 vCPUs (AMD EPYC).", "Together these used 1.8 vCPU-hours.", "These runs were for 4 cuts of its faces together."]}}